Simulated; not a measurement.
{"formula": "HfO2", "space_group": "Pbca", "property": "point defect", "of": {"defect": "O vacancy", "site": ["O", "8c", 0.0023, 0.0229, 0.7385]}, "method": {"name": "r²SCAN supercell at one k-point, searched from several starting structures in PBEsol, relaxed in VASP, given its energies by single points in our DFT code, corrected for its size, and set against HSE06's band edges, with VASP's changes of energy in a larger supercell of 192 atoms", "program": "VASP 6.6.1 for the supercells' structures, with our DFT code for their energies, our DFT code for the band edges and the permittivity, and pydefect 0.10.1 for the correction", "known_error": "Seven anion vacancies' levels were 0.6 eV from measured ones on average; formation energies were 0.5 eV off for Schottky and Frenkel pairs, nearly all in halides, and a like calculation of neutral oxygen vacancies was 0.8 eV off; those tests had no larger supercell. All those tests but the oxygen vacancies' had VASP's energies for the supercells, and not our DFT code's. The cells weren't relaxed again in our DFT code, which would usually change the energies only slightly. A capture's relaxation and emission peak are more sensitive to that."}, "notes": ["The remaining notes are on the crystal's structure and ground state.", "The measured crystal that matches it was made under high pressure, and may be only metastable at normal pressure.", "A real form can lie above another if it is made at high pressure or temperature. DFT can also misrank two forms, as r²SCAN puts rutile above anatase, and hcp Co above bcc.", "The gap in r²SCAN is typically 20 to 30% too narrow, by our tests."], "structure": {"cell": {"a": 5.063, "b": 10.012, "c": 5.23}, "sites": [["Hf", "8c", 0.2453, 0.1155, 0.0351], ["O", "8c", 0.0023, 0.0229, 0.7385], ["O", "8c", 0.1275, 0.7102, 0.3742]], "relaxed_in": "r²SCAN", "starting_structure": "a measured one from the Crystallography Open Database"}, "values": {"host_band_gap_eV": 5.97, "stable_charges": [2, 1, 0, -1, -2], "further_charges_may_be_stable": true, "transition_levels": [{"charges": "+2/+1", "above_valence_band_eV": 3.75, "below_conduction_band_eV": 2.22}, {"charges": "+1/0", "above_valence_band_eV": 3.89, "below_conduction_band_eV": 2.08}, {"charges": "0/-1", "above_valence_band_eV": 5.41, "below_conduction_band_eV": 0.56}, {"charges": "-1/-2", "above_valence_band_eV": 5.67, "below_conduction_band_eV": 0.3}], "formation_energy_with_fermi_level_at_valence_band_top_eV": {"+2": -6.72, "+1": -2.97, "0": 0.92, "-1": 6.33, "-2": 12.0}, "formation_energy_with_fermi_level_in_mid_gap_eV": -0.75, "growth_for_these_energies": {"favours_the_defect": "most", "chemical_potentials_from_elements_at_0_K_eV": {"O": -5.65}, "in_equilibrium_with": ["solid Hf₆O (structure by analogy)"]}, "opposite_growth": {"chemical_potentials_from_elements_at_0_K_eV": {"O": -1.1}, "in_equilibrium_with": ["O₂ gas at 1000 K and 1 bar"], "adds_to_formation_energy_eV": 4.55}, "unpaired_electrons": {"+2": 0, "+1": 1, "0": 0, "-1": 1, "-2": 0}, "capture_of_a_carrier": {"charge_before": 1, "captures": "hole", "zero_phonon_line_eV": 3.75, "relaxation_energy_eV": null, "mean_phonon_energy_meV": null, "huang_rhys_factor": null, "classical_barrier_to_nonradiative_capture_eV": null, "emission_peak_if_radiative_eV": null, "emission_width_at_300_K_eV": null}}, "ground_state": {"method": "r²SCAN", "program": "our DFT code", "energy_above_hull_meV_per_atom": 15, "magnetic_order": "none"}, "notes_on_the_results": {"notes": ["Charges from +2 to −2 were calculated, in a supercell of 96 atoms whose images lie 10.5 Å apart. There, at one mean-value k-point, away from Γ, VASP relaxed 16 defect structures with PBEsol, and then, with r²SCAN, the best at each charge that the defect held. A relaxation stops, often at its first step in the second functional, once it is predicted to gain under 4 meV more in the first or 8 meV in the second, and that gain is counted. One that runs out of steps may have up to 50 meV left. The size correction (after Kumagai and Oba) uses a static permittivity of 19 to 23 by axis. Each of two sites of O had its own search through the charges. The numbers here are for the site O1, on which the defect costs least in r²SCAN, to within 0.1 eV, in mid-gap.", "Aligned by the mean electrostatic potential, HSE06's valence-band top lies 0.72 eV below r²SCAN's, and its conduction-band bottom 0.46 eV above r²SCAN's, whose gap is 4.79 eV with the supercell's settings. These values leave out spin–orbit coupling, which hardly changes the ground state's gap. Unless it is said below, a deep level stays put while those edges move, so its depth changes by that edge's shift.", "The formation energies and levels are from single points in our DFT code with r²SCAN, at the same k-point, on the structures that VASP relaxed: the perfect cell's and the defect's at charges of +2, +1, 0, −1 and −2. The elements' energies are our DFT code's too, as the chemical potentials are. The structures, the spins, the orbitals that decide which states count, the changes in the larger supercell and the relaxation that follows a capture are VASP's. So are r²SCAN's own gap and band edges above, and the energy by which the perfect crystal traps a carrier, which therefore compares only roughly with the energies here. Any other structure's energy is VASP's, plus the two codes' difference at the nearest of those charges.", "With r²SCAN, VASP also relaxed the states that are stable or nearly so in a larger supercell, of 192 atoms whose images lie 14.2 Å apart, and corrected them likewise. That changed their energies by −0.02 eV at +2, 0.00 eV at +1, +0.01 eV at 0, +0.01 eV at −1 and +0.04 eV at −2. The results include those changes, while the structures, the relaxation that follows a capture and any other state's energy are the first cell's. Counting from the valence-band top, the first cell alone gave (+2/+1) at 3.74 eV; (+1/0) at 3.87 eV; (0/−1) at 5.41 eV; (−1/−2) at 5.64 eV.", "At a charge of +2, its 4 nearest Hf (at first 2.14 to 2.21 Å away) move about 0.2 Å outwards, and its 4 nearest O (at first 2.53 Å away) move about 0.25 Å inwards. At a charge of +1, with one unpaired electron and 66% of the atoms' spin on four Hf, its 4 nearest Hf (at first 2.14 to 2.21 Å away) move about 0.1 Å outwards, and its 4 nearest O (at first 2.53 Å away) move about 0.1 Å inwards. At a charge of 0, its 4 nearest Hf (at first 2.14 to 2.21 Å away) move by under 0.05 Å on average, and its 4 nearest O (at first 2.53 Å away) move about 0.05 Å inwards. At a charge of −1, with one unpaired electron and 74% of the atoms' spin on four Hf, its 4 nearest Hf (at first 2.14 to 2.21 Å away) move about 0.05 Å inwards, and its 4 nearest O (at first 2.53 Å away) move about 0.05 Å inwards. At a charge of −2, its 4 nearest Hf (at first 2.14 to 2.21 Å away) move about 0.1 Å inwards, and its 4 nearest O (at first 2.53 Å away) move by under 0.05 Å on average.", "At a charge of +1 the defect can capture a hole from the valence-band top, which frees 3.75 eV. The energy that the atoms then give to phonons is too sensitive to the small forces that were left on the initial structure, so it isn't given, and nor is what follows from it. Any error in HSE06's gap passes into these energies. The hole is taken from its band's edge, though by this method it first traps itself in this crystal, by 0.63 eV, which would lower the zero-phonon line by as much.", "The levels on the other site are only for information, and are from r²SCAN's energies in the first supercell, counted from HSE06's valence-band top. On O2 it costs 0.10 eV more in mid-gap, and has (+2/+1) at 3.64 eV; (+1/0) at 4.20 eV. Another site is within 0.1 eV of the cheapest somewhere in the gap, and its donor and acceptor levels may differ from the reported site's by over 0.25 eV, so the real crystal may have both sites' levels.", "O₂ is taken as no richer than at 1000 K and 1 bar, and all else is at 0 K. With the Fermi level less than 3.36 eV above the valence-band top its energy is below zero, so it would form until it had pushed the Fermi level back.", "The level (−1/−2) lies inside r²SCAN's own conduction band, and would leave the gap if it moved with that edge to HSE06's. The charge +1 is stable by only 0.07 eV, which is within this method's error, so it may not be stable at all. An element's sites are numbered in the order in which the structure lists them. HSE06 often makes so wide a gap too narrow, by a few tenths of an eV or, in the widest, by over 2 eV, so levels may lie further from one edge or both than is given, and one just inside the true gap may be missed. The edges' error also passes into the formation energies of charged states, and of those with a shallow or localised carrier.", "The remaining notes are on the crystal's structure and ground state.", "The crystal lies 15 meV per atom above another structure of this formula, a measured one (COD 1528988) in space group P2_1/c."]}, "run_times": {"this_property": ["Our DFT code, r²SCAN single point, 7 runs: from 27 s (24 atoms, 48 k-points) to 5.5 min (95 atoms, 1 k-point, spin-polarised, charged cell) on 4 vCPUs, summing to 19 min.", "Our DFT code, HSE06 single point with band energies (24 atoms, 18 k-points, bands at 8 k-points): 4.3 min on 16 vCPUs (Intel Xeon).", "Our DFT code, r²SCAN single point with band energies (24 atoms, 64 k-points, bands at 4 k-points): 20 s on 4 vCPUs (AMD EPYC).", "Our DFT code, r²SCAN DFPT Γ-point phonons, permittivity and Born charges with their ground state (24 atoms, 48 k-points, further k-points of its own for the field's response): 2.5 min on 4 vCPUs (AMD EPYC 9R05).", "pydefect, finite-size charge corrections, 24 runs: 1 to 3 s each on 4 vCPUs (AMD EPYC), summing to 58 s.", "Its runs, timed or not, include those on the perfect crystal, and any on an element, but not those behind its hull of competing phases."]}}